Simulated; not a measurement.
{"formula": "Na5GdMo4O16", "space_group": "I4_1/a", "property": "phonon spectrum", "method": {"name": "harmonic phonons by finite displacements in r²SCAN", "program": "The DFT code for the forces and phonopy 4.13 for the interpolation, with our own scripts for the force constants and sums", "known_error": "In our tests of r²SCAN on magnetic insulators, mostly with a U, the highest optical frequency at Γ, without any longitudinal shift, was typically 1% from the measured one and at worst 35% (17 crystals), and the entropy, which lacks the spins' part, up to 22% too low (4)."}, "notes": ["The force constants are from frozen waves at 2 distinct wavevectors, on a superlattice that is at least 11 Å across.", "The LO–TO splitting is from Born charges and ε∞ found by perturbation theory with PBEsol+U, on the crystal as relaxed in PBEsol+U, with a U of 4.38 eV on Mo, so the longitudinal modes and the highest frequency are less sure than the rest.", "The optical frequencies at Γ are without the shift of the longitudinal modes.", "The sums over the modes are given whether or not the crystal survives to each temperature, and leave out anharmonicity, thermal expansion and the spins' part.", "An instability between the calculated wavevectors could be missed, as could a weak one to a uniform strain.", "The Debye temperature is that of a Debye spectrum with the same mean frequency, and can lie far from the usual one, which rests on the sound waves.", "The dispersion's lines are in the reciprocal axes of the conventional cell, and run from Γ up to the wave that doubles the primitive cell. A point with * is interpolated, which is least sure for the lowest branches, and can make a real mode imaginary. At ζ = 0 the longitudinal modes have their shift for that direction. Only the lowest and the highest modes are listed, and … stands for the rest.", "Wavevectors q are in the reciprocal axes of the conventional cell.", "The remaining notes are on the crystal's structure and ground state.", "In a wide-gap oxide of Ti, V, Nb, Ta, Mo or W, the gap in r²SCAN is typically 0 to 15% below the measured edge of absorption, by our tests.", "r²SCAN can choose the wrong magnetic order, or give one to a crystal that really has none."], "caution": "The crystal's structure or ground state is in some doubt; see the notes after the results.", "values": {"has_imaginary_modes": false, "highest_frequency_cm-1": 950, "optical_frequencies_at_gamma_cm-1": [68, 74, 74, 76, 76, 84, 86, 86, 87, 94, 94, 96, 96, 96, 105, 112, 113, 113, 113, 117, 117, 118, 120, 122, 122, 124, 128, 128, 137, 141, 145, 145, 146, 152, 152, 157, 158, 160, 160, 165, 168, 170, 170, 170, 170, 172, 174, 181, 181, 182, 182, 184, 184, 184, 184, 185, 189, 189, 193, 193, 196, 199, 201, 203, 214, 214, 216, 220, 230, 240, 240, 240, 240, 242, 244, 244, 246, 246, 250, 250, 250, 279, 289, 289, 296, 311, 311, 321, 321, 331, 334, 337, 338, 338, 340, 345, 353, 353, 355, 357, 359, 359, 368, 368, 374, 375, 375, 378, 378, 378, 385, 394, 394, 394, 394, 395, 396, 396, 403, 404, 418, 755, 767, 767, 772, 778, 778, 792, 799, 806, 811, 811, 833, 833, 833, 845, 846, 848, 848, 868, 876, 881, 881, 896, 900, 925, 927, 927, 929, 932, 932, 935, 935], "highest_longitudinal_frequency_at_gamma_cm-1": 948, "frequencies_at_zone_boundary_cm-1": {"q = (0, 0, 1)": [50, 50, 64, 64, 72, 72, 74, 74, 75, 75, 84, 84, 96, 96, 101, 101, 110, 110, 110, 110, 116, 116, 117, 117, 121, 121, 121, 121, 127, 127, 133, 133, 140, 140, 144, 144, 145, 145, 156, 156, 162, 162, 165, 165, 166, 166, 170, 170, 174, 174, 178, 178, 179, 179, 184, 184, 189, 189, 191, 191, 200, 200, 202, 202, 206, 206, 208, 208, 214, 214, 219, 219, 221, 221, 240, 240, 244, 244, 247, 247, 250, 250, 264, 264, 285, 285, 295, 295, 314, 314, 331, 331, 331, 331, 339, 339, 340, 340, 347, 347, 348, 348, 355, 355, 369, 369, 371, 371, 376, 376, 382, 382, 387, 387, 388, 388, 388, 388, 397, 397, 403, 403, 418, 418, 764, 764, 765, 765, 781, 781, 802, 802, 815, 815, 835, 835, 837, 837, 838, 838, 848, 848, 877, 877, 892, 892, 896, 896, 928, 928, 929, 929, 931, 931, 945, 945]}, "dispersion_cm-1": {"(ζ, 0, 0)": {"ζ = 0": [0, 0, 0, 68, 74, 74, 76, 76, 84, 86, 86, 87, 94, 94, 96, 96, 97, 105, 112, "…", 927, 929, 932, 932, 935, 935, 938], "ζ = 1/2*": [33, 33, 61, 65, 68, 69, 72, 80, 86, 86, 87, 88, 93, 94, 96, "…", 931, 932, 934, 940, 941], "ζ = 1": [50, 50, 64, 64, 72, 72, 74, 74, 75, 75, 83, 83, 96, 96, 101, 101, 110, 110, 110, 110, 116, 116, 117, 117, 121, 121, 121, 121, 127, 127, 133, 133, "…", 896, 896, 928, 928, 929, 929, 931, 931, 945, 945]}, "(ζ, ζ, 0)": {"ζ = 0": [0, 0, 0, 68, 74, 74, 76, 76, 84, 86, 86, 87, 94, 94, 96, 96, 97, 105, 112, "…", 927, 929, 932, 932, 935, 935, 938], "ζ = 1/4*": [23, 26, 46, 63, 69, 75, 76, 78, 86, 86, 89, 89, 93, 94, 97, "…", 931, 933, 935, 938, 938], "ζ = 1/2*": [43, 43, 52, 52, 74, 74, 83, 83, 84, 84, 89, 89, 96, 96, 98, 98, 103, 103, 104, 104, 111, 111, 114, 114, 118, 118, 122, 122, 131, 131, "…", 896, 896, 926, 926, 929, 929, 934, 934, 940, 940]}, "(0, 0, ζ)": {"ζ = 0": [0, 0, 0, 68, 74, 74, 76, 76, 84, 86, 86, 87, 94, 94, 96, 96, 96, 105, 112, 113, 113, 113, "…", 925, 927, 927, 932, 932, 935, 935, 948], "ζ = 1/2*": [34, 34, 52, 57, 66, 66, 74, 77, 80, 80, 80, 85, 91, 91, 105, 106, 106, 109, 109, 109, 111, "…", 929, 930, 934, 935, 935, 950], "ζ = 1": [50, 50, 64, 64, 72, 72, 74, 74, 75, 75, 83, 83, 96, 96, 101, 101, 110, 110, 110, 110, 116, 116, 117, 117, 121, 121, 121, 121, 127, 127, 133, 133, "…", 896, 896, 928, 928, 929, 929, 931, 931, 945, 945]}}, "density_of_states": {"bin_width_cm-1": 50, "percent_of_modes": [1, 9, 14, 17, 11, 5, 8, 13, 2, 0, 0, 0, 0, 0, 0, 4, 6, 5, 5, 0]}, "mean_frequency_cm-1": 352, "mean_frequency_by_element_cm-1": {"Na": 182, "Gd": 131, "Mo": 289, "O": 435}, "debye_temperature_of_the_mean_frequency_K": 675, "widest_gap_cm-1": 335, "branch_groups": [{"branches": 84, "range_cm-1": [0, 266], "kinetic_energy_percent": {"O": 39, "Na": 35, "Mo": 20}}, {"branches": 40, "range_cm-1": [279, 420], "kinetic_energy_percent": {"O": 91}}, {"branches": 24, "range_cm-1": [755, 901], "kinetic_energy_percent": {"O": 82, "Mo": 18}}, {"branches": 8, "range_cm-1": [925, 950], "kinetic_energy_percent": {"O": 92}}], "zero_point_energy_meV_per_atom": 65.5, "vibrational_free_energy_meV_per_atom": {"50 K": 65, "100 K": 63, "200 K": 51, "298 K": 32, "600 K": -64, "1000 K": -247}, "vibrational_entropy_J_per_K_mol_atoms": {"50 K": 1.8, "100 K": 6.5, "200 K": 15.6, "298 K": 22.7, "600 K": 37.6, "1000 K": 49.6}, "isochoric_heat_capacity_J_per_K_mol_atoms": {"50 K": 4.0, "100 K": 9.9, "200 K": 16.2, "298 K": 19.2, "600 K": 22.9, "1000 K": 24.1}, "isochoric_specific_heat_at_298_K_J_per_g_K": 0.548, "mean_on_site_force_constant_N_per_m": {"Na": 50, "Gd": 202, "Mo": 949, "O": 253}, "rms_displacement_along_one_axis_at_298_K_Å": {"Na": 0.126, "Gd": 0.08, "Mo": 0.088, "O": 0.114}, "rms_displacement_along_one_axis_at_0_K_Å": {"Na": 0.068, "Gd": 0.032, "Mo": 0.037, "O": 0.064}, "rms_displacement_by_axis_at_298_K_Å": {"Na": {"c": 0.117, "perpendicular to c": 0.13}, "Gd": {"c": 0.082, "perpendicular to c": 0.079}, "Mo": {"c": 0.091, "perpendicular to c": 0.086}, "O": {"c": 0.113, "perpendicular to c": 0.114}}}, "structure": {"origin_choice": 2, "cell": {"a": 11.432, "c": 11.368}, "sites": [["Na", "4a", 0, 0.25, 0.125], ["Na", "16f", 0.1215, 0.0459, 0.843], ["Gd", "4b", 0, 0.25, 0.625], ["Mo", "16f", 0.0943, 0.0686, 0.3611], ["O", "16f", 0.0297, 0.3983, 0.2746], ["O", "16f", 0.061, 0.3636, 0.7913], ["O", "16f", 0.0838, 0.4313, 0.562], ["O", "16f", 0.1803, 0.4656, 0.9822]], "relaxed_in": "r²SCAN", "starting_structure": "a calculated one from the Materials Project"}, "ground_state": {"method": "r²SCAN", "program": "dft", "energy_above_hull_meV_per_atom": 0, "magnetic_order": "ferromagnetic", "kind_of_order_is_decided_in_this_method": false}, "notes_on_the_results": {"notes": ["The zone's boundary is listed only where a wave doubles the cell. The softest mode there has 45% of its kinetic energy on Mo, 29% on O, 15% on Gd and 10% on Na, and moves the atoms mostly perpendicular to c. O moves furthest.", "The forces are those of its calculated ferromagnetic order at 0 K.", "The remaining notes are on the crystal's structure and ground state.", "The magnetic order is undecided, since the lowest states are too close to rank with confidence."]}, "run_times": {"this_property": ["r²SCAN single point, 61 runs (spin-polarised): from 17 s (52 atoms, 16 k-points) to 2.4 min (104 atoms, 2×2×2 k-mesh) on 16 vCPUs, summing to 58 min.", "PBEsol+U single point, 2 runs (52 atoms, spin-polarised): 9 s (16 k-points) and 22 s (4×4×4 k-mesh) on 16 vCPUs (AMD EPYC).", "PBEsol+U relaxation (52 atoms, 16 k-points, spin-polarised, 5 steps): 23 s on 16 vCPUs (AMD EPYC).", "PBEsol+U single point with band energies, 2 runs (52 atoms, 4×4×4 k-mesh, spin-polarised): 28 s (bands at 28 k-points) and 57 s (bands at 33 k-points) on 16 vCPUs (AMD EPYC).", "PBEsol+U DFPT permittivity and Born charges with their ground state (52 atoms, 16 k-points, further k-points of its own for the field's response, spin-polarised): 85 s on 16 vCPUs (AMD EPYC).", "phonopy, phonon spectrum and thermal properties from given force constants (52 atoms): 25 s on 4 vCPUs (Intel Xeon).", "phonopy, phonon density of states from given force constants (52 atoms): 4 s on 4 vCPUs (Intel Xeon).", "phonopy, phonon dispersion from given force constants (52 atoms): 3 s on 4 vCPUs (Intel Xeon).", "Together these used 16 vCPU-hours."]}}